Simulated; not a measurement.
{"formula": "MgSiO3", "space_group": "Pbca", "property": "point defect", "of": {"defect": "Cl on O's site", "site": ["O", "8c", 0.1882, 0.5674, 0.9827]}, "method": {"name": "r²SCAN supercell at one k-point, searched from several starting structures in PBEsol, corrected for its size, and set against HSE06's band edges", "program": "VASP 6.6.1, with our DFT code for the band edges and the permittivity, and pydefect 0.10.1 for the correction", "known_error": "Twenty donors' levels were 0.15 eV from measured ones on average, but the seven deeper than 0.1 eV were 0.4 off and the worst 1.4; formation energies were 0.5 eV off for Schottky and Frenkel pairs, nearly all in halides, and a like calculation of neutral oxygen vacancies was 0.8 eV off."}, "notes": ["Charges from +1 to −1 were calculated, in a supercell of 160 atoms whose images lie 10.2 Å apart. There, at one mean-value k-point, away from Γ, VASP relaxed ten defect structures with PBEsol, and then, with r²SCAN, the best at each charge that the defect held. A relaxation stops, often at its first step in the second functional, once it is predicted to gain under 4 meV more in the first or 8 meV in the second, and that gain is counted. One that runs out of steps may have up to 50 meV left. The size correction (after Kumagai and Oba) uses a static permittivity of 6.5 to 7.3 by axis. Of three sites it is on the one that is lowest at a charge of +1, by 0.14 and 0.38 eV in PBEsol. Its other charges were started only there, and on another site its levels may differ. Of the six sites that O has, only three were calculated.", "Only the nearest neighbours are listed, so longer bonds may be left out.", "The remaining notes are on the crystal's structure and ground state.", "The gap in r²SCAN is typically 20 to 30% too narrow, by our tests."], "caution": "Some of these results are doubtful; see the notes after them.", "values": {"stable_charges": null, "transition_levels": null, "formation_energy_with_fermi_level_at_valence_band_top_eV": null, "formation_energy_with_fermi_level_in_mid_gap_eV": null}, "structure": {"cell": {"a": 5.174, "b": 18.238, "c": 8.811}, "sites": [["Mg", "8c", 0.1359, 0.1241, 0.1543], ["Mg", "8c", 0.143, 0.1232, 0.5128], ["Si", "8c", 0.0497, 0.7284, 0.6582], ["Si", "8c", 0.2004, 0.0265, 0.8373], ["O", "8c", 0.0327, 0.6833, 0.1596], ["O", "8c", 0.0412, 0.6889, 0.4973], ["O", "8c", 0.1062, 0.5525, 0.6939], ["O", "8c", 0.1674, 0.1969, 0.7213], ["O", "8c", 0.1882, 0.5674, 0.9827], ["O", "8c", 0.1987, 0.5623, 0.3402]], "relaxed_in": "r²SCAN", "starting_structure": "a measured one from the Crystallography Open Database"}, "ground_state": {"method": "r²SCAN", "program": "our DFT code", "energy_above_hull_meV_per_atom": 0, "magnetic_order": "none"}, "notes_on_the_results": {"notes": ["The band edges are HSE06's, by our DFT code, 6.8 eV apart. Aligned by the mean electrostatic potential, HSE06's valence-band top lies 0.87 eV below r²SCAN's, and its conduction-band bottom 0.22 eV above r²SCAN's, whose gap is 5.67 eV with the supercell's settings. Unless it is said below, a deep level stays put while those edges move, so its depth changes by that edge's shift.", "The defect's levels aren't settled, since at a charge of −1 a run didn't finish or didn't settle.", "The study goes on without counting those runs of the defect, so none of the numbers below is settled. As the Fermi level rises through the gap, the defect's charge goes from +1 to 0, then −1. (+1/0) lies 5.45 eV above the valence-band top and 1.32 eV below the conduction-band bottom. (0/−1) lies 5.48 eV above the valence-band top and 1.29 eV below the conduction-band bottom. A missing state could only deepen the donor level.", "At a charge of +1, it has 1 Si at 2.05 Å and 2 Mg at 2.35 to 2.40 Å, where O had 1 Si at 1.59 Å and 2 Mg at 1.99 to 2.05 Å, and lies 0.3 Å off the site. At a charge of 0, with one unpaired electron and 58% of the atoms' spin on one Si and one O, it has 1 Si at 2.22 Å and 2 Mg at 2.32 to 2.37 Å, where O had 1 Si at 1.59 Å and 2 Mg at 1.99 to 2.05 Å. At a charge of −1, it has 2 Mg at 2.30 to 2.35 Å, 1 Si at 2.31 Å and 2 O at 2.68 to 2.76 Å, where O had 1 Si at 1.59 Å, 2 Mg at 1.99 to 2.05 Å and 2 O at 2.59 to 2.74 Å, and one Si atom has moved 0.8 Å away from the defect's site.", "Formation energy, not settled: 1.92 eV with the Fermi level in mid-gap (−1.46 eV at the valence-band top and 2.70 eV at the conduction-band bottom), under the conditions of growth that favour the defect most, with chemical potentials, counted from the elements at 0 K, of −2.37 eV for Cl and −4.53 eV for O, in equilibrium with elemental Si, solid SiO₂ from the Materials Project and solid MgCl₂ from the Materials Project. Where the energy is below zero, the defect would form until it had moved the Fermi level.", "At a charge of 0 the defect can capture a hole from the valence-band top, which frees 5.45 eV. Its luminescence isn't settled, since its levels aren't, so these numbers are only for information. The atoms then move, by 2.9 amu^½ Å in mass-weighted distance, and give 2.49 eV to phonons, so the emission peaks at 2.96 eV. Of that relaxation, 0.29 eV is the correction for the cell's size, mostly for the ions' polarisation beyond it. The motion and its forces are only those within the cell. By the forces that set off that motion, the phonons' mean energy is 74 meV, and so the Huang–Rhys factor is 34. That makes the band 1.01 eV wide at half its height in the cold, and 1.07 eV at 300 K. The two states' parabolas cross 0.88 eV up, which is the classical barrier to capture without light. Any error in HSE06's gap passes into these energies.", "At a charge of −1 at least one starting structure didn't settle, or rearranged the whole cell, and is left out.", "Another form of this crystal is 1 meV per atom lower, so this one may be unstable to a distortion that this supercell can't hold."]}, "run_times": {"this_property": ["Our DFT code, r²SCAN single point (80 atoms, 12 k-points): 13 s on 16 vCPUs (AMD EPYC).", "Our DFT code, HSE06 single point (80 atoms, 8 k-points): 2.8 min on 32 vCPUs (AMD EPYC).", "Our DFT code, r²SCAN single point with band energies (80 atoms, 24 k-points, bands at 4 k-points): 19 s on 16 vCPUs (AMD EPYC).", "Our DFT code, r²SCAN DFPT Γ-point phonons, permittivity and Born charges with their ground state (80 atoms, 12 k-points, further k-points of its own for the field's response): 6.1 min on 16 vCPUs (AMD EPYC).", "pydefect, finite-size charge corrections, 10 runs: 2 to 4 s each on 4 vCPUs, summing to 30 s.", "Its runs, timed or not, include those on the perfect crystal, and any on an element, but not those behind its hull of competing phases."]}}